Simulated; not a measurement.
{"step": "Al–O + H₂ → Al–H + H–O", "site": "one of the stack's own Al–O bonds", "place": "0.9 Å into the amorphous Al₂O₃ from interface 1, amorphous InGaZn₄O₇ under amorphous Al₂O₃", "stack": "amorphous Al₂O₃ on amorphous InGaZn₄O₇", "series": ["the step X–Y + H₂ → X–H + H–Y (X and Y are the bond's own atoms), at the bonds of one interface in a stack of amorphous Al₂O₃ on amorphous InGaZn₄O₇, at interface 1, amorphous InGaZn₄O₇ under amorphous Al₂O₃"], "model": "The clean cell has 273 atoms and is 11.0 × 11.0 Å in the plane. It repeats 14 Å of amorphous InGaZn₄O₇ and 11 Å of amorphous Al₂O₃, with no vacuum. The periodic stack has 14 Å of amorphous InGaZn₄O₇ and 11 Å of amorphous Al₂O₃, with two abrupt interfaces and no hydrogen. Both glasses were melted and quenched together, with walls to keep their cations from mixing, on the learned potential NEP89, and then annealed on the learned potential PET-MAD, while a restraint kept the layers from polarising along the normal. This one was chosen from 10 that r²SCAN relaxed, by their energies, gaps, built-in fields and odd coordinations. r²SCAN aged it by keeping whichever of 490 local disturbances lowered it, and relaxed its atoms and its period at a fixed area. The disorder of so small a cell leaves a built-in field of about 0.6 V/nm in the amorphous Al₂O₃, in r²SCAN. It is one model of many possible local structures.", "method": "Plane-wave PAW DFT in our DFT code, with waves that fade out about a cutoff of 510 eV and end at 561, the one k-point (¼, ¼, ¼) and 0.01 eV of Gaussian smearing. A model of springs sketched routes for this step, with its possible partners and the sides from which they meet. A learned potential followed those, and proposed 4 routes. The meta-GGA r²SCAN took a single point at each one's top, and relaxed the ends of the lowest 2, with all atoms free in a fixed lattice. It ran a climbing-image nudged elastic band of five inner images on 1 of them. The screened hybrid HSE06 then relaxed that route's ends and band again. The values in the double range-separated hybrid HISS are single points on HSE06's structures. The values in r²SCAN+rVV10 and the GGA RPBE are single points on r²SCAN's structures. The periodic images of each stage's fitted dipole are removed by this study's own model of layered dielectrics. Every functional's start, top and end were solved with a search for lower electronic states. This is one step at one site of one model, and another mechanism can be lower. The energies have no vibrations, tunnelling or temperature.", "known_errors": "Against 10 measured activation energies of H₂'s reaction with dangling bonds and of the H's loss, with zero-point terms, HSE06 was 0.35 eV off on average (16% of their size). That missed our marks, but beat predicting no change between like cases. The others' mean misses were: HISS 0.36 eV (17%), r²SCAN 0.39 eV (18%). At the Si and Ge of a channel, its barriers counted from H₂ in the gas were on average 0.33 eV too low (21%), and its energies to free an H atom 0.48 eV too high (18%). Some of the measured barriers count from H₂ dissolved in the oxide, which could move that first error by 0.1 eV (6%) either way. Those are all in Si, SiGe, SiC or SiO₂, and no other material's, passivant's or step's energy was checked. In 162 cases drawn at random, a wider search from another seed found a top over 0.1 eV lower in r²SCAN for 11, by up to 1.05 eV (65% of its barrier). In 124 cases, VASP's r²SCAN barrier on the same structures differed by 0.01 eV on average (0.9%).", "notes": ["In r²SCAN another route's start, with the reactants placed otherwise, lies 0.43 eV under this one's, so the barrier from there is that much higher."], "conventions": "The reaction energy is the end's less the start's. Each is this route's own local minimum, with the reactants or the products side by side, and their lowest form can lie well under it. Atoms keep their numbers in the clean stack, but for added ones and the site's own H, which follow those, and z runs across the layers. Each near atom is given in one periodic image, so a bond may cross the cell's edge. An IAO charge is an atom's charge in our DFT code's intrinsic atomic orbitals.", "bonds_in_HSE06": {"broken": ["Zn48–O94", "H274–H275"], "formed": ["Zn48–H274", "O94–Al161", "Al157–H274", "O247–H275"]}, "barrier_eV": {"HSE06": 0.88, "HISS": 1.02, "r²SCAN": 0.89, "r²SCAN+rVV10": 0.89, "RPBE": 0.86}, "reverse_barrier_eV": {"HSE06": 0.45, "HISS": 0.48, "r²SCAN": 0.39, "r²SCAN+rVV10": 0.39, "RPBE": 0.52}, "reaction_energy_eV": {"HSE06": 0.43, "HISS": 0.54, "r²SCAN": 0.5, "r²SCAN+rVV10": 0.51, "RPBE": 0.35}, "eV over the neutral site alone and H₂ in the gas": {"start": {"HSE06": 1.14, "HISS": 1.07, "r²SCAN": 1.06, "r²SCAN+rVV10": 0.94, "RPBE": 1.59}, "top": {"HSE06": 2.03, "HISS": 2.09, "r²SCAN": 1.95, "r²SCAN+rVV10": 1.83, "RPBE": 2.45}, "end": {"HSE06": 1.57, "HISS": 1.61, "r²SCAN": 1.56, "r²SCAN+rVV10": 1.45, "RPBE": 1.94}}, "agreement_of_the_functionals": {"spread_of_the_barrier": "0.16 eV, or 18% of HSE06's barrier", "all_give_the_reaction_energy_one_sign": true}, "paths": {"HSE06": {"distance_along_it_angstrom": [0.0, 0.62, 1.23, 1.89, 2.66, 3.48, 4.26], "uncorrected_energy_eV": [0.0, 0.06, 0.27, 0.88, 0.8, 0.55, 0.43], "lengths_angstrom": {"Zn48–O94": [2.0, 2.03, 2.08, 2.25, 2.77, 3.23, 3.45], "Zn48–H274": [2.29, 2.03, 1.88, 1.64, 1.54, 1.53, 1.53], "O94–Al161": [3.24, 3.19, 3.1, 2.99, 2.65, 2.06, 1.95], "Al157–H274": [2.39, 2.32, 2.4, 2.36, 2.2, 2.0, 1.9], "O247–H275": [2.36, 2.16, 1.83, 1.14, 0.99, 0.98, 0.97], "H274–H275": [0.75, 0.75, 0.75, 1.06, 1.48, 1.58, 1.8]}}, "r²SCAN": {"distance_along_it_angstrom": [0.0, 0.68, 1.4, 2.02, 2.72, 3.51, 4.35], "uncorrected_energy_eV": [0.0, 0.06, 0.35, 0.89, 0.85, 0.63, 0.51], "lengths_angstrom": {"Zn48–O94": [1.99, 2.03, 2.11, 2.3, 2.81, 3.25, 3.46], "Zn48–H274": [2.31, 2.02, 1.82, 1.6, 1.53, 1.52, 1.52], "O94–Al161": [3.25, 3.2, 3.09, 2.98, 2.63, 2.08, 1.96], "Al157–H274": [2.42, 2.32, 2.4, 2.37, 2.27, 2.07, 1.91], "O247–H275": [2.38, 2.19, 1.76, 1.11, 1.01, 0.99, 0.97], "H274–H275": [0.75, 0.75, 0.76, 1.11, 1.37, 1.5, 1.85]}}}, "hydrogen's_vibrations_in_r²SCAN": {"moving_atoms_with_all_others_held": ["H274", "H275"], "harmonic_modes_per_cm": {"start": [374, 638, 706, 739, 838, 4230], "top": [611, 714, 1060, 1291, 1651, 1917], "end": [503, 608, 665, 1041, 2122, 3550], "H₂ in the gas": [4437]}, "note": "The top's unstable mode needs atoms that are held here, so it isn't among these, and the top's zero-point term keeps a mode too many.", "zero_point_energy_to_add_eV": {"barrier": {"H": -0.017, "D": -0.012}, "top_over_H₂_in_the_gas": {"H": 0.17, "D": 0.12}, "reverse_barrier": {"H": -0.077, "D": -0.055}, "reaction_energy": {"H": 0.06, "D": 0.042}}}, "rates": {"about": "Estimates as (kT/h) exp(−barrier/kT), with any zero-point term above, and with no entropy or tunnelling. They are for atoms that already lie as at that end, so the supply of a reactant isn't in them. A barrier under 0.15 eV has none, nor has a path with no top between its ends, or an end that is held or that lies over a dip. The isotope ratio is from the harmonic partition functions of the modes above. An error of 0.1 eV is a factor of 18 at 125 °C, and of 6 at 400 °C.", "forward at 125 °C": {"log10_per_second": {"HSE06": 2.0, "HISS": 0.2, "r²SCAN": 1.9, "r²SCAN+rVV10": 1.9, "RPBE": 2.2}, "spread_in_decades": 2.0, "rate_over_that_with_D_for_every_moving_H": 1.5}, "forward at 400 °C": {"log10_per_second": {"HSE06": 6.7, "HISS": 5.6, "r²SCAN": 6.6, "r²SCAN+rVV10": 6.6, "RPBE": 6.8}, "spread_in_decades": 1.2, "rate_over_that_with_D_for_every_moving_H": 1.4}, "reverse at 125 °C": {"log10_per_second": {"HSE06": 8.2, "HISS": 7.8, "r²SCAN": 9.0, "r²SCAN+rVV10": 9.0, "RPBE": 7.3}, "spread_in_decades": 1.7, "rate_over_that_with_D_for_every_moving_H": 2.2}, "reverse at 400 °C": {"log10_per_second": {"HSE06": 10.4, "HISS": 10.1, "r²SCAN": 10.8, "r²SCAN+rVV10": 10.8, "RPBE": 9.8}, "spread_in_decades": 1.0, "rate_over_that_with_D_for_every_moving_H": 1.6}}, "electrons_in_HSE06": {"gap of amorphous InGaZn₄O₇, eV": 2.47, "start": {"iao_charges": {"H274": -0.04, "H275": 0.04, "Al157": 1.29, "O247": -0.97}}, "top": {"iao_charges": {"H274": -0.39, "H275": 0.28, "Al157": 1.29, "O247": -0.85}, "localised orbitals over the valence edge of amorphous InGaZn₄O₇": [{"eV": 0.71, "spin": "both", "filling": 1.0, "largest_shares": {"H274": 0.25, "O142": 0.22, "O247": 0.1, "Zn48": 0.08}}]}, "end": {"iao_charges": {"H274": -0.46, "H275": 0.39, "Al157": 1.26, "O247": -0.78}, "localised orbitals over the valence edge of amorphous InGaZn₄O₇": [{"eV": 0.11, "spin": "both", "filling": 1.0, "largest_shares": {"H274": 0.28, "O94": 0.14, "Zn48": 0.1, "O142": 0.08}}]}}, "ends_in_HSE06": {"start": [{"atom": "H274", "bonds_angstrom": {"H275": 0.749}}, {"atom": "H275", "bonds_angstrom": {"H274": 0.749}}, {"atom": "Al157", "bonds_angstrom": {"O137": 1.679, "O247": 1.705, "O94": 1.786, "O265": 1.809}, "bond_angles_degrees": [98.9, 109.7, 109.8, 110.3, 112.6, 114.9]}, {"atom": "O247", "bonds_angstrom": {"Al157": 1.705, "Ga9": 1.801, "Zn24": 2.014}, "bond_angles_degrees": [88.7, 122.6, 148.7]}], "end": [{"atom": "H274", "bonds_angstrom": {"Zn48": 1.53, "Al157": 1.898}, "bond_angles_degrees": [156.2]}, {"atom": "H275", "bonds_angstrom": {"O247": 0.968}}, {"atom": "Al157", "bonds_angstrom": {"O137": 1.688, "O94": 1.77, "O265": 1.809, "O247": 1.846, "H274": 1.898}}, {"atom": "O247", "bonds_angstrom": {"H275": 0.968, "Al157": 1.846, "Ga9": 1.985, "Zn24": 2.236}, "bond_angles_degrees": [81.0, 96.0, 98.1, 111.3, 122.8, 144.4]}]}, "near_atoms_in_HSE06_angstrom": {"start": {"H275": [-0.98, -0.4, -0.28], "H274": [-1.17, -0.77, 0.34], "O247": [0.47, 1.25, 0.58], "Al157": [0.64, -0.01, 1.72], "O258": [-0.75, 0.53, -1.87], "Ga9": [-0.49, 2.01, -0.74], "Zn48": [0.28, -2.46, -0.22], "O94": [1.47, -1.4, 0.98], "O265": [-1.0, -0.51, 2.32], "Zn63": [0.09, -1.08, -2.55], "O142": [-1.33, -2.42, -1.32], "O96": [1.48, -2.22, -1.83], "O237": [1.07, 2.68, -1.67], "Zn24": [1.87, 2.67, 0.31], "Al188": [-2.63, 0.14, 2.19], "Zn62": [-3.03, -1.53, -0.84], "O137": [1.29, 0.52, 3.17], "O114": [-3.5, -0.43, 0.8], "O104": [-0.2, 3.73, 0.54], "O203": [3.48, 1.64, 0.46], "Al148": [-1.0, -2.05, 3.16], "Al163": [3.1, -2.09, 1.1], "O87": [-1.71, -3.11, 1.97], "O269": [0.5, -4.35, 0.38], "O234": [0.59, -2.84, 3.24], "Al186": [0.03, 3.77, 2.25], "O273": [1.77, 3.26, 2.4], "Al179": [1.92, 2.0, 3.67], "Al161": [2.19, -2.37, 3.99]}, "top, those over 0.1 Å from the start": {"H275": [0.0, 0.0, 0.0], "H274": [-0.49, -0.93, 0.0], "O247": [0.37, 0.98, 0.46], "Al157": [0.7, -0.08, 1.85], "O94": [1.68, -1.38, 1.23], "Zn63": [-0.01, -1.1, -2.47], "O142": [-1.4, -2.44, -1.47], "Zn24": [1.88, 2.76, 0.25], "O137": [1.15, 0.66, 3.27], "O104": [-0.16, 3.61, 0.54], "Al163": [3.23, -2.15, 1.17], "O87": [-1.63, -3.2, 1.98]}, "end, those over 0.1 Å from the start": {"H275": [0.89, 0.25, -0.18], "H274": [0.54, -1.37, 0.53], "O247": [0.66, 0.91, 0.48], "Al157": [0.72, -0.17, 1.98], "O258": [-0.88, 0.4, -1.64], "Zn48": [0.0, -2.6, -0.22], "O94": [2.14, -1.22, 2.1], "O265": [-1.0, -0.64, 2.25], "Zn63": [0.01, -1.14, -2.46], "O142": [-1.48, -2.45, -1.41], "Zn24": [1.91, 2.75, 0.26], "O137": [0.85, 0.85, 3.32], "O104": [-0.22, 3.46, 0.58], "Al148": [-1.03, -2.15, 3.16], "Al163": [3.37, -2.14, 1.28], "O87": [-1.61, -3.28, 1.92], "O269": [0.41, -4.46, 0.29], "Al161": [2.3, -2.29, 3.72]}}, "run_times": ["r²SCAN relaxation in our DFT code (273 atoms): 41 s on 16 vCPUs (AMD EPYC).", "r²SCAN single point with a search for lower states in our DFT code, 4 runs (273 to 275 atoms): 156 to 196 s each on 16 vCPUs (AMD EPYC, Intel Xeon).", "sketches of the reaction's routes from a model of springs: 3 s on 2 vCPUs (AMD EPYC).", "searches for saddles and their ends with a learned potential, and not DFT (275 atoms): 131 s on one shared H100.", "r²SCAN single point in our DFT code, 4 runs (275 atoms): 41 to 73 s each on 16 vCPUs (AMD EPYC, Intel Xeon).", "r²SCAN relaxation of a reaction's end in our DFT code, 4 runs (275 atoms): 74 to 145 s each on 16 vCPUs (AMD EPYC).", "r²SCAN elastic band in our DFT code (275 atoms): 2,285 s on 16 vCPUs (Intel Xeon).", "HSE06 relaxation in our DFT code (273 atoms): 400 s on 16 vCPUs (AMD EPYC).", "HSE06 single point with a search for lower states in our DFT code (273 atoms): 607 s on 32 vCPUs (AMD EPYC).", "HSE06 relaxation of a reaction's end in our DFT code (275 atoms): 387 s on 16 vCPUs (Intel Xeon).", "HSE06 relaxation of a reaction's end in our DFT code (275 atoms): 15 s on one H200.", "HSE06 elastic band in our DFT code (275 atoms): 110 s on one H200.", "HSE06 single point with a search for lower states in our DFT code, 3 runs (275 atoms): 35 to 37 s each on one H200.", "HISS single point with a search for lower states in our DFT code, 3 runs (275 atoms): 53 to 66 s each on one H200.", "HISS single point with a search for lower states in our DFT code (273 atoms): 625 s on 32 vCPUs (AMD EPYC).", "RPBE single point with a search for lower states in our DFT code, 4 runs (273 to 275 atoms): 93 to 193 s each on 16 vCPUs (AMD EPYC, Intel Xeon).", "r²SCAN+rVV10 single point with a search for lower states in our DFT code, 4 runs (273 to 275 atoms): 156 to 314 s each on 16 vCPUs (AMD EPYC, Intel Xeon).", "r²SCAN displacements of hydrogen in our DFT code, 3 runs (275 atoms): 284 to 426 s each on 16 vCPUs (AMD EPYC, Intel Xeon)."]}